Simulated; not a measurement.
{"defect": "interstitial H", "place": "2.5 Å into the amorphous Al₂SiO₅ from interface 1, the Ga face, (0001), of GaN under Al₂SiO₅", "stack": "Al₂SiO₅ on GaN(0001)", "series": ["interstitial H in a stack of Al₂SiO₅ on GaN(0001), by its depth at interface 1, the Ga face, (0001), of GaN under Al₂SiO₅"], "model": "The clean cell has 275 atoms and is 11.5 × 11.5 Å in the plane. It repeats 13 Å of GaN and 11 Å of amorphous Al₂SiO₅, with no vacuum. The cell is a periodic stack of 13 Å of GaN(0001), at its own r²SCAN lattice in the plane, and 11 Å of amorphous Al₂SiO₅, of about 2.8 g/cm³. The channel's two faces have 14 Ga–O, 7 N–Al, 5 N–Si, 3 N–H and 1 Ga–H bonds. The film has just enough oxygen to close every shell. The learned potentials NEP89 and PET-MAD melted the film and cooled it over about 110 ps, with restraints that kept the faces' chosen bonds, the layers and a small dipole, and kept it from crystallising. It was chosen from several such quenches for a clean gap and a weak field in the channel, in r²SCAN. r²SCAN made and undid 12 defects in it, to let it settle, and relaxed its atoms and its period. A real interface has many local structures, and this is only one model.", "method": "Plane-wave PAW DFT in our DFT code, with waves that fade out about a cutoff of 510 eV and end at 561, the one k-point (¼, ¼, ¼) and 0.01 eV of Gaussian smearing. The meta-GGA r²SCAN and the screened hybrid HSE06 each relaxed all the atoms, at a fixed lattice. The learned potential PET-MAD, which knows no charge, relaxed 70 starts near this site and proposed 28 forms. Rough neutral single points, and then the relaxed states' orbitals, suggested which charges could be stable with the Fermi level between about -0.8 and 4.8 eV on HSE06's scale below. No charge past ±4 was tried, nor past ±2 in a cell that differs from the clean one only by an O atom or an added H. r²SCAN relaxed the likeliest forms, and some that were built by rule, with the charge +1, 0 or −1. In each charge that it held, it also relaxed any new form among the lowest two that another learned potential found from those forms and 32 or more distortions. That search had two rounds, whose starts and forms are counted together, repeats included. The second had more and other distortions, and handed up to twice as many forms to r²SCAN. HSE06 relaxed the lowest of them and further starts, with the charge +1, 0 or −1. Each charge's lowest state was then solved again, in every functional, with a free spin and a search for lower electronic states. A charge counts only if it stays at the defect. Its periodic images are removed by this study's own solution of Komsa and Pasquarello's model, with a Gaussian charge and a fitted dipole between layers of calculated permittivity, lined up at the far atoms. As a check, HSE06 relaxed each state again in a cell of twice the area, without that search. A layer's band edges are calculated apart, in the same functional on a k-mesh, and lined up by the potential at its inner atoms. They are the bulk material's, and lack a thin layer's confinement, though a monolayer's are those of the lone sheet. A crystal's have r²SCAN's shift from spin–orbit coupling, which nothing else has, and a glass's lie in the tails of its bands. No energy has vibrations or temperature.", "known_errors": "Against 10 measured levels of dangling bonds at Si and SiC under SiO₂, HSE06 was 0.58 eV off on average (28% of the gap). That failed our check, as it did no better between like cases than predicting no change. On Si its +1/0 levels were on average 0.31 eV too low (28%), and its 0/−1 levels 0.13 eV too high (12%). On SiC those of a C adatom over a second-layer C, which may not be the measured centre, were 2.01 eV too high (62%). On the hollow site, which was tried afterwards, its +1/0 level was 0.43 eV too low (13%), and its 0/−1 level 0.92 eV too high (28%). Against 46 measured levels of main-group defects in bulk crystals, placed in the middle of such stacks' channels, HSE06 gave a value for 43, and was 0.13 eV off on average (7% of the gap). That missed our marks, but beat predicting no change between like cases. Against 24 measured levels of transition metals placed likewise, HSE06 was 0.18 eV off on average (13% of the gap). That passed our check. Against 9 measured levels in insulators, which are less surely assigned, HSE06 gave a value for 7, and was 0.54 eV off on average (8% of the insulator's calculated gap), mostly too low. That missed our marks, but beat predicting no change between like cases. Against 36 measured valence offsets at insulators, HSE06 was 0.73 eV off on average (36% of their size), mostly too low. That missed our marks, but beat predicting no change between like cases. HSE06's isotropic hyperfine couplings were a median of 22% from 9 measured ones. That missed our marks, but beat predicting no change between like cases. A 4×4 k-mesh moved r²SCAN's formation energies of seven defects by up to 0.03 eV (about 1%) in a stack on Si that is 12 Å wide, and a Si vacancy's by 0.18 eV (about 5%) in one of 11 Å. The search for forms had one round unless the method says two, and it can miss a lower one, above all in a glass. After one round, a harder search put some charge over 0.1 eV lower in r²SCAN in 18 of 70 random defects, by 0.55 eV on average (19% of those formation energies) and up to 1.3. After two, a third round did so in 8 of 50 others, by 0.47 eV on average (23% of those formation energies) and up to 1.0. A state with fewer than two unpaired electrons had our DFT code's light search for lower electronic states, and its standard one lowered none of 180 such states. In 139 defects, VASP's r²SCAN levels on the same structures differed by 0.02 eV on average (0.8% of the first layer's HSE06 gap).", "notes": ["In HSE06 these atoms have left their sites in the clean stack, by up to 1.7 Å: in charge −1, O247. The energies and levels of such a charge include that rearrangement.", "In HSE06's charge −1 the stack has rebonded well beyond the defect, and an atom over 5 Å away has moved by over 1 Å. Its energy and levels include that rearrangement.", "The defect may have further levels in its own layer's wider gap, since a charge whose orbital lies in the bands of GaN can't be kept on it here.", "At a level outside the gap of GaN, one of the two charges would in time give its carrier to those bands. It stays at the defect here, since this thin cell's gap is wider or its own atoms hold it.", "In the cell of twice the area, the stack rearranged far from the defect in charge −1, so that gives no check."], "conventions": "Edges, levels and orbitals count from each functional's own valence edge of GaN, where that layer comes nearest to the defect. A formation energy has the Fermi level there, and exchanges atoms with H₂ molecules. Atoms keep their numbers in the clean stack. The near atoms' places count from the defect's centre, with z across the layers. Each is at its periodic image nearest that, so a bond may cross the cell's edge. An IAO charge is an atom's charge in our DFT code's intrinsic atomic orbitals. A distortion includes any shift of whole layers against each other, which so small a cell can exaggerate.", "band_edges_eV": {"HSE06": {"GaN": {"valence": 0.0, "conduction": 3.21}, "amorphous Al₂SiO₅": {"valence": -0.82, "conduction": 4.89}}, "HISS": {"GaN": {"valence": 0.0, "conduction": 4.06}, "amorphous Al₂SiO₅": {"valence": -1.06, "conduction": 5.7}}, "TASK": {"GaN": {"valence": 0.0, "conduction": 3.11}, "amorphous Al₂SiO₅": {"valence": -0.66, "conduction": 5.86}}, "r²SCAN": {"GaN": {"valence": 0.0, "conduction": 2.36}, "amorphous Al₂SiO₅": {"valence": -0.54, "conduction": 4.07}}, "G₀W₀ from HSE06, in the bulk crystal, on HSE06's scale, with no like correction to the defect's levels": {"known_error": "G₀W₀'s edges aren't shown to be better than the hybrids'. It has no vertex terms or vibrations, its gap of Si is 1.41 eV, or 26% over the 1.12 measured at room temperature, and a start from r²SCAN made seven crystals' gaps 6 to 15% narrower.", "GaN": {"valence": -0.8, "conduction": 3.11}}}, "lowest held charges as the Fermi level rises through the gap of GaN": {"HSE06": ["+1"], "HISS": ["+1", "−1"], "TASK": ["+1", "−1"], "r²SCAN": ["+1"]}, "charge_transition_levels": [{"charges": "+1/0", "eV": {"HSE06": 5.29, "HISS": 5.7, "TASK": 4.89, "r²SCAN": 4.49}, "against GaN": {"over the conduction edge": ["HSE06", "HISS", "TASK", "r²SCAN"]}, "in_HSE06": {"both_charges_can_be_the_lowest": false, "note": "The two charges differ in their bonds, so the distortion and any relaxation energy include that rebonding, which may have a barrier.", "from the edges of GaN, eV": {"over_valence": 5.29, "under_conduction": -2.08}, "from the edges of amorphous Al₂SiO₅, eV": {"over_valence": 6.11, "under_conduction": -0.4}, "eV in a cell of twice the area": 5.3}}, {"charges": "+1/−1", "eV": {"HSE06": 3.25, "HISS": 3.72, "TASK": 2.74, "r²SCAN": 2.57}, "against GaN": {"over the conduction edge": ["HSE06", "r²SCAN"], "in the gap": ["HISS", "TASK"]}, "in_HSE06": {"both_charges_can_be_the_lowest": true, "note": "The two charges differ in their bonds, so the distortion and any relaxation energy include that rebonding, which may have a barrier.", "from the edges of GaN, eV": {"over_valence": 3.25, "under_conduction": -0.04}, "from the edges of amorphous Al₂SiO₅, eV": {"over_valence": 4.07, "under_conduction": 1.65}}}, {"charges": "0/−1", "against GaN": {"in the gap": ["HSE06", "HISS", "TASK", "r²SCAN"]}, "in_HSE06": {"both_charges_can_be_the_lowest": false, "note": "The two charges differ in their bonds, so the distortion and any relaxation energy include that rebonding, which may have a barrier.", "from the edges of GaN, eV": {"under_conduction": 2.01}, "from the edges of amorphous Al₂SiO₅, eV": {"over_valence": 2.02, "under_conduction": 3.69}}}], "charge_states": [{"charge": "+1", "formation_energy_eV": {"HSE06": -2.65, "HISS": -3.05, "r²SCAN": -1.99}, "in_HSE06": {"net_spin_moment_mu_B": 0, "atoms": [{"atom": "H276", "bonds_angstrom": {"O270": 1.038}, "iao_charge": 0.37}, {"atom": "Al184", "bonds_angstrom": {"O191": 1.759, "O207": 1.795, "N10": 1.85, "O188": 1.852}, "bond_angles_degrees": [102.3, 103.6, 108.2, 109.7, 110.4, 122.4], "iao_charge": 1.27, "iao_charge_in_the_clean_stack": 1.26}, {"atom": "O251", "bonds_angstrom": {"Si169": 1.69, "Al230": 1.854, "Al174": 2.15}, "bond_angles_degrees": [91.9, 126.6, 130.6], "iao_charge": -0.89, "iao_charge_in_the_clean_stack": -0.9}], "new_bonds_angstrom": {"Al174–O251": 2.15, "O270–H276": 1.04}, "broken_bonds_angstrom": {"Al184–O251": 2.57}, "largest_move_of_a_host_atom_angstrom": {"within 5 Å": 0.34, "beyond": 0.15}, "included_correction_for_periodic_images_eV": 0.12, "near_atoms_angstrom": {"H276": [0.98, -1.1, 0.95], "O270": [0.01, -1.45, 1.1], "O163": [1.39, 0.78, -1.51], "Al172": [-0.27, -2.17, -0.54], "O249": [-0.96, 2.11, 0.47], "O159": [-1.41, -1.27, -1.57], "O182": [2.35, -0.81, 0.78], "Al195": [2.38, -0.61, -0.93], "O211": [0.44, 0.99, 2.4], "O197": [-2.6, 0.03, 0.67], "O151": [1.32, -1.99, -1.48], "Al192": [-2.64, -0.09, -1.0], "Si215": [0.07, 2.39, 1.6], "Al174": [-0.25, -0.87, 2.83], "Al206": [1.43, 2.47, -0.94], "O160": [-2.17, 1.47, -1.71], "O193": [1.49, 2.87, 0.84], "O251": [-0.5, 0.1, 4.73], "Si169": [0.08, 1.62, 5.17], "Al230": [-2.17, -0.68, 4.98], "O188": [0.97, -1.49, 6.52], "O207": [0.41, 1.3, 6.79], "O191": [-1.95, -0.34, 6.86], "Al184": [-0.24, -0.3, 7.25], "N10": [-0.25, -0.49, 9.1]}}, "change of HSE06's formation energy in a cell of twice the area, eV": -0.01, "higher_forms_without_the_electronic_search": {"r²SCAN": [{"eV_higher": 0.16, "net_spin_moment_mu_B": 0, "new_bonds_angstrom": {"O160–H276": 0.97, "Al192–O214": 1.83}, "broken_bonds_angstrom": {"O160–Al192": 3.25}}, {"eV_higher": 0.81, "net_spin_moment_mu_B": 0, "new_bonds_angstrom": {"O160–H276": 0.98}, "broken_bonds_angstrom": {"O160–Al212": 2.98}}, {"eV_higher": 1.19, "net_spin_moment_mu_B": 0, "new_bonds_angstrom": {"O163–H276": 0.98, "Al206–O249": 2.09}, "broken_bonds_angstrom": {"Al246–O260": 2.57}}, {"eV_higher": 1.25, "net_spin_moment_mu_B": 0, "new_bonds_angstrom": {"O159–H276": 0.98}}]}}, {"charge": "0", "formation_energy_eV": {"HSE06": 2.64, "HISS": 2.64, "r²SCAN": 2.5}, "in_HSE06": {"net_spin_moment_mu_B": 1, "atoms": [{"atom": "H276", "bonds_angstrom": {}, "iao_charge": 0.04}], "largest_move_of_a_host_atom_angstrom": {"within 5 Å": 0.15, "beyond": 0.02}, "hirshfeld_spins": {"H276": 0.55, "O270": 0.12}, "hyperfine_couplings_MHz": [{"atom": "H276", "isotope": "H-1", "isotropic": 1337.3, "principal_values": [1329.4, 1339.2, 1343.3]}, {"atom": "O270", "isotope": "O-17", "isotropic": -51.3, "principal_values": [-91.2, -31.5, -31.1]}, {"atom": "O163", "isotope": "O-17", "isotropic": -39.8, "principal_values": [-55.5, -32.0, -31.9]}, {"atom": "O249", "isotope": "O-17", "isotropic": -19.0, "principal_values": [-29.1, -14.1, -13.9]}], "localised_orbitals": [{"eV": 0.46, "spin": "up", "filling": 1.0, "share_on_the_near_atoms": 0.93, "largest_shares": {"H276": 0.48, "O270": 0.24}}, {"eV": 4.5, "spin": "down", "filling": 0.0, "share_on_the_near_atoms": 0.5, "largest_shares": {"H276": 0.28, "O270": 0.06}}], "included_correction_for_periodic_images_eV": 0.0, "near_atoms_angstrom": {"H276": [0.0, 0.0, 0.0], "O270": [0.02, -1.77, 1.13], "Al172": [-0.21, -2.2, -0.51], "O163": [1.46, 0.79, -1.57], "O249": [-1.02, 2.13, 0.51], "O159": [-1.39, -1.33, -1.58], "Al195": [2.39, -0.61, -0.9], "O211": [0.39, 0.98, 2.44], "O197": [-2.58, -0.02, 0.69], "O182": [2.53, -0.69, 0.78], "Al192": [-2.6, -0.14, -0.99], "O151": [1.37, -2.0, -1.51], "Si215": [0.04, 2.37, 1.63], "Al174": [-0.22, -1.09, 2.65], "Al206": [1.45, 2.45, -0.93], "O160": [-2.13, 1.43, -1.7], "O193": [1.46, 2.85, 0.84]}}, "change of HSE06's formation energy in a cell of twice the area, eV": 0.0}, {"charge": "−1", "in_HSE06": {"net_spin_moment_mu_B": 0, "atoms": [{"atom": "H276", "bonds_angstrom": {"Si215": 1.589, "Al206": 1.914}, "bond_angles_degrees": [99.1], "iao_charge": -0.23}, {"atom": "O161", "bonds_angstrom": {"Al212": 1.702, "Ga146": 1.793}, "bond_angles_degrees": [125.3], "iao_charge": -0.88, "iao_charge_in_the_clean_stack": -0.86}, {"atom": "Al265", "bonds_angstrom": {"O244": 1.753, "O201": 1.826, "O247": 1.873, "O245": 1.901, "O249": 2.036}, "iao_charge": 1.34, "iao_charge_in_the_clean_stack": 1.38}, {"atom": "O171", "bonds_angstrom": {"Si179": 1.707, "Al253": 1.741, "Al230": 2.065}, "bond_angles_degrees": [114.7, 117.8, 123.0], "iao_charge": -0.88, "iao_charge_in_the_clean_stack": -0.88}, {"atom": "Al174", "bonds_angstrom": {"O270": 1.661, "O266": 1.805, "O211": 1.83, "O250": 1.967}, "bond_angles_degrees": [83.9, 104.2, 111.6, 115.4, 116.3, 119.7], "iao_charge": 1.37, "iao_charge_in_the_clean_stack": 1.35}, {"atom": "Al212", "bonds_angstrom": {"O161": 1.702, "O160": 1.788, "O249": 1.788, "O164": 1.81}, "bond_angles_degrees": [104.0, 104.8, 106.8, 109.0, 111.7, 119.4], "iao_charge": 1.33, "iao_charge_in_the_clean_stack": 1.32}, {"atom": "O247", "bonds_angstrom": {"Al170": 1.724, "Al265": 1.873, "Al243": 1.89}, "bond_angles_degrees": [99.4, 127.7, 131.1], "iao_charge": -0.93, "iao_charge_in_the_clean_stack": -0.92}, {"atom": "O219", "bonds_angstrom": {"Al261": 1.687, "Al178": 1.797}, "bond_angles_degrees": [130.8], "iao_charge": -0.92, "iao_charge_in_the_clean_stack": -0.91}], "new_bonds_angstrom": {"O171–Al230": 2.07, "Al206–H276": 1.91, "Si215–H276": 1.59, "Al243–O247": 1.89, "O245–Al265": 1.9, "O249–Al265": 2.04}, "broken_bonds_angstrom": {"O161–Al265": 2.87, "O171–Al174": 3.1, "Al212–O247": 3.79, "O219–Al222": 2.7}, "largest_move_of_a_host_atom_angstrom": {"within 5 Å": 1.78, "beyond": 1.33}, "included_correction_for_periodic_images_eV": 0.09, "near_atoms_angstrom": {"H276": [0.02, 1.49, 0.1], "O270": [0.12, -1.38, 0.74], "O163": [1.5, 0.68, -1.64], "Al174": [-0.12, -0.68, 2.23], "Al172": [-0.16, -2.32, -0.63], "O197": [-2.41, 0.0, 0.65], "O211": [0.29, 1.1, 2.33], "O159": [-1.38, -1.5, -1.65], "Al195": [2.42, -0.69, -0.92], "Al192": [-2.57, -0.32, -1.0], "Si215": [0.0, 2.49, 1.34], "O182": [2.68, -0.63, 0.74], "Al206": [1.4, 2.32, -0.93], "O151": [1.43, -2.09, -1.58], "O160": [-2.11, 1.26, -1.71], "Al212": [-1.61, 2.84, -1.04], "O249": [-1.47, 3.04, 0.73], "O193": [1.48, 3.06, 0.71], "O164": [0.03, 3.11], "O266": [-1.73, -0.81, 3.03], "O250": [1.46, -0.89, 3.39], "Al261": [1.81, 1.07, 3.33], "O219": [3.34, 2.63], "Al170": [-0.1, -4.7, 1.21], "O161": [-2.56, 4.11, -1.66], "O201": [-4.06, 3.23, 0.56], "O171": [-0.71, -2.46, 4.69], "Al253": [0.97, -2.05, 4.86], "Al265": [-2.86, 4.46, 1.17], "Al230": [-2.03, -0.89, 4.96], "Si179": [-1.1, 3.78], "Al178": [4.48, 2.59, 2.57], "O247": [-1.34, 5.35, 1.79], "Al243": [-1.17, 4.54, 3.49], "O245": [-3.13, 4.3, 3.05], "Ga146": [-2.94, 4.37, -3.4], "O244": [-3.06, -5.51, 0.53]}}, "higher_forms_without_the_electronic_search": {"r²SCAN": [{"eV_higher": 0.37, "net_spin_moment_mu_B": 0, "new_bonds_angstrom": {"Al172–H276": 1.81, "Al174–H276": 1.68, "Al232–O270": 1.9}, "broken_bonds_angstrom": {"O171–Al174": 2.87}}, {"eV_higher": 0.9, "net_spin_moment_mu_B": 0, "new_bonds_angstrom": {"Ga140–H276": 1.82, "Ga144–H276": 1.85, "Ga145–H276": 1.93, "Al192–H276": 1.7}}, {"eV_higher": 0.96, "net_spin_moment_mu_B": 0, "new_bonds_angstrom": {"Ga142–O161": 2.2, "Ga146–H276": 1.69, "Ga147–O161": 2.1, "Al212–H276": 1.68}, "broken_bonds_angstrom": {"O161–Al212": 3.66}}, {"eV_higher": 1.02, "net_spin_moment_mu_B": 0, "new_bonds_angstrom": {"Ga148–H276": 1.51, "O217–Al222": 2.16}, "broken_bonds_angstrom": {"Ga148–O163": 3.08, "O171–Al174": 2.7, "O219–Al222": 2.6, "Al246–O260": 2.63}}, {"eV_higher": 1.3, "net_spin_moment_mu_B": 0, "new_bonds_angstrom": {"Ga144–H276": 1.87, "Ga148–H276": 1.63}}]}}], "agreement_of_the_functionals": {"formation_energies_of_one_sign": "3 of 3"}, "levels_in_a_second_code_eV": {"about": "Single points in VASP 6.6.1, at 600 eV in r²SCAN and 450 eV in HSE06, on the same structures, in the lowest of the spins tried and with no test of where the charge lies, with the same correction, and lined up with our DFT code's band edges by the middle of the clean cell's gap.", "r²SCAN": {"+1/0": 4.52, "+1/−1": 2.57, "0/−1": 0.63}}, "run_times": ["r²SCAN relaxation in our DFT code, 29 runs (275 to 276 atoms): 109 to 1,181 s each on 16 vCPUs (AMD EPYC, AMD EPYC 9755, Intel Xeon, Intel Xeon 6975P-C).", "search of the defect's forms with the learned potential PET-MAD, 2 runs (276 atoms): 327 to 441 s each on 16 vCPUs (AMD EPYC).", "r²SCAN single point with a search for lower states in our DFT code, 5 runs (275 to 276 atoms): 134 to 414 s each on 16 vCPUs (AMD EPYC, Intel Xeon).", "r²SCAN rough single points on the proposed forms in our DFT code, 5 runs (276 atoms): 54 to 248 s each on 16 vCPUs (AMD EPYC, AMD EPYC 9755, AMD EPYC 9R45, Intel Xeon).", "relaxations with a learned potential, and not DFT, 6 runs (276 atoms): 9 to 25 s each on one shared H100.", "HSE06 relaxation in our DFT code, 3 runs (275 to 276 atoms): 388 to 797 s each on 16 vCPUs (AMD EPYC, Intel Xeon).", "HSE06 single point with a search for lower states in our DFT code (275 atoms): 43 s on one H200.", "HSE06 relaxation in our DFT code (276 atoms): 528 s on 32 vCPUs (AMD EPYC).", "HSE06 single point with a search for lower states in our DFT code, 4 runs (276 atoms): 643 to 5,119 s each on 32 vCPUs (AMD EPYC, Intel Xeon).", "HISS single point with a search for lower states in our DFT code, 3 runs (276 atoms): 1,069 to 2,152 s each on 32 vCPUs (AMD EPYC, Intel Xeon).", "HISS single point with a search for lower states in our DFT code (275 atoms): 75 s on one H100.", "TASK single point with a search for lower states in our DFT code, 4 runs (275 to 276 atoms): 131 to 546 s each on 16 vCPUs (AMD EPYC, Intel Xeon).", "HSE06 relaxation in our DFT code (550 atoms): 34 s on one H200.", "HSE06 relaxation in our DFT code, 3 runs (551 atoms): 47 to 86 s each on one H100."]}